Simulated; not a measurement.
{"material": "amorphous SiO₂/largely crystalline HfO₂ with an oxide layer of 75% Ge and 25% Pr", "family": "dipole layers between amorphous silica and largely crystalline hafnia", "design": {"dopant": "Ge", "codopant": "Pr", "share": 25}, "added_cations_1e14_per_cm2": {"Ge": 5.44, "Pr": 1.81}, "method": "Learned potentials made this structure. NEP89 quenched the two films, and PET-MAD relaxed them, and then, with every mass set to 25 u, melted the middle of the stack at 5000 K, held it at 3200 K for 4.5 ps, cooled it to 1400 K in 9 ps and then to 100 K, and relaxed it. r²SCAN in our DFT code at 500 eV (PAW, Γ point, dipole correction) then relaxed it for up to 12 steps, towards 0.12 eV/Å. Atoms tagged 0 stayed where the potentials put them, and those tagged 2 moved as one body. The undoped stacks' and crystalline oxides' values were calculated beforehand in our DFT code, with the same PAW files. A threshold shift is the vacuum step of a blank, which is the same stack with a layer of HfO₂, less this stack's. The learned potential is poor for open 4f shells, so it melted La in place of Pr, and only the DFT relaxation tells the two apart. There Pr is trivalent, with its 4f electrons held in the core, so their levels are left out of the gap.", "check_against_measurements": "This method missed its check: for six elements, differences between mean shifts were 0.32 V off, where 0.25 was allowed and predicting no change gives 0.44. That supports a large change's direction, and not its size. The other quantities are unchecked. No measured shift was compared for Ge. No measured shift was compared for Pr.", "limits": "There is no silicon channel, gate metal or fixed charge, and the layer was put at the interface by hand. The potentials have no explicit long-range electrostatics. PET-MAD's energies favour large dipoles more than r²SCAN's do, so it probably exaggerates differences between layers. The slab's free faces can set its gap. The melt's height is fixed by an assumed volume for each oxide, which the added thickness mostly repeats.", "note": "This is one small glass. Its step scatters from glass to glass by 0.6 to 1.2 V, depending on the layer, so only the mean of many is a prediction. A state's shares are as our DFT code divides it among the atoms, and another division would give other shares.", "caution": "Some of these results are doubtful; see the notes after them.", "zero_of_the_shifts": "The blank only adds HfO₂ to HfO₂, which should shift nothing, yet its vacuum step lies 0.26 ± 0.05 V from that of the stack with no layer, for an unknown cause. So the zero of these shifts is unsure by about that much, and those from the blank were mostly more negative than the measured ones. This layer's mean shift is negative from the blank and positive from the stack with no layer, so the calculation doesn't show which way it moves a threshold.", "threshold_shift_of_all_cells_V": {"mean": -0.194, "standard_error": 0.071, "cells": 126, "mean_from_the_stack_with_no_layer": 0.079}, "r2SCAN": {"vacuum_step_hafnia_less_silica_eV": -0.735, "slab_gap_eV": 4.018, "highest_filled_state_shares": {"Si": 0.0, "O": 0.94, "Hf": 0.04, "Pr": 0.01, "Ge": 0.0}, "lowest_empty_state_shares": {"Si": 0.02, "O": 0.56, "Hf": 0.2, "Pr": 0.03, "Ge": 0.19}, "threshold_shift_V": 0.339, "largest_force_left_eV_per_angstrom": 0.082, "dopants": {"Ge": {"effective_coordination_number": 4.04, "oxygen_bond_angstrom": 1.756, "share_of_its_oxygens_on_Si": 0.35, "share_of_its_oxygens_on_Hf": 0.45}, "Pr": {"effective_coordination_number": 4.21, "oxygen_bond_angstrom": 2.366, "share_of_its_oxygens_on_Si": 0.56, "share_of_its_oxygens_on_Hf": 0.44}}, "Si_O_Si_bridges": 42, "oxygens_on_one_Si": 12, "O_O_bonds": 0}, "structure_from_the_learned_potentials": {"cell_angstrom": [10.5, 10.5, 30.0], "elements": "Si O O Si Si Si Si O O Si Si O Si O O O O O O Si O O Si O O O O Si O Si O Si O O O O O O Si O O O Si O Si O Si Si O Si O Si Si O O Si O O O O O O O Si O Si O O O O O O O O O O Hf O O O O O O Hf Hf O Hf Hf Hf Hf O Hf O O Hf Hf Hf O O O O O O Hf Hf O O O O O O O Hf O O Hf O O O O O Hf O Hf O O O O O O O Hf O Hf O Hf Hf O O O Hf O Hf Hf O O Pr O O O O Ge O O O O Ge Pr O O Ge O Ge Ge O O Ge", "tags": "11100111110010101000110110011010100010101011100001110010100110110111010111121121121111111211121121112122112111212211122121112212122112112111221111111111111111111111111", "positions_angstrom": [[0.733, 0.812, 11.952], [4.814, 4.731, 10.72], [1.216, 7.013, 12.842], [3.596, 3.694, 6.524], [5.059, 10.08, 8.344], [9.586, 3.148, 11.372], [5.501, 5.275, 15.256], [10.224, 9.98, 12.128], [10.481, 1.87, 10.977], [1.746, 7.325, 11.362], [6.963, 6.134, 8.112], [6.933, 4.547, 8.402], [9.953, 9.174, 10.7], [4.485, 0.013, 5.134], [7.539, 6.191, 11.774], [4.47, 0.942, 7.648], [3.137, 4.581, 12.986], [0.477, 1.61, 7.791], [4.698, 9.013, 7.196], [1.615, 8.083, 6.983], [6.074, 5.446, 13.754], [10.236, 5.806, 9.238], [4.222, 6.594, 6.477], [8.676, 5.053, 13.952], [0.139, 4.387, 11.382], [10.227, 4.294, 7.133], [6.672, 10.283, 8.511], [3.345, 9.85, 11.054], [4.258, 10.448, 12.252], [5.058, 1.201, 6.131], [9.974, 3.206, 15.225], [3.952, 9.093, 5.733], [9.9, 10.294, 9.557], [4.401, 7.62, 5.196], [2.312, 8.982, 5.774], [0.42, 6.954, 6.911], [3.045, 8.289, 11.367], [8.428, 6.353, 7.409], [4.459, 3.506, 9.628], [5.656, 6.439, 7.22], [6.408, 2.787, 17.648], [4.059, 3.789, 8.072], [4.087, 3.842, 11.953], [3.433, 2.843, 10.754], [7.264, 3.256, 9.299], [4.502, 2.638, 5.68], [7.608, 0.792, 7.612], [0.862, 3.185, 7.608], [8.03, 2.126, 8.483], [7.251, 7.515, 10.892], [10.445, 6.008, 19.387], [0.87, 4.958, 10.038], [9.959, 5.845, 7.65], [2.048, 3.235, 6.508], [8.564, 8.434, 10.86], [10.395, 0.1, 8.045], [6.837, 7.068, 9.412], [1.39, 3.783, 9.035], [3.802, 5.15, 5.876], [4.194, 9.886, 9.678], [1.987, 0.231, 11.092], [8.996, 0.065, 7.183], [2.618, 2.479, 15.315], [7.543, 6.104, 13.395], [0.916, 9.347, 7.784], [8.745, 3.465, 14.226], [5.83, 2.612, 9.669], [6.091, 8.471, 11.494], [6.688, 1.162, 6.296], [2.04, 5.958, 10.51], [2.917, 7.122, 7.392], [7.363, 2.734, 14.736], [3.835, 10.463, 20.764], [8.657, 4.234, 18.11], [1.33, 1.006, 20.474], [6.785, 0.309, 24.866], [7.831, 2.765, 19.141], [3.543, 9.053, 16.218], [8.714, 6.085, 23.226], [7.396, 7.228, 19.105], [4.302, 6.416, 15.45], [9.979, 4.045, 22.485], [8.921, 6.819, 17.223], [0.836, 1.731, 15.415], [9.394, 7.933, 19.156], [6.448, 3.916, 20.236], [2.46, 1.968, 18.912], [5.377, 6.876, 20.183], [0.22, 2.427, 21.551], [5.312, 5.885, 23.736], [9.136, 7.484, 21.146], [5.711, 2.342, 21.777], [6.521, 10.193, 18.148], [3.625, 9.477, 23.694], [10.29, 0.497, 18.739], [10.376, 6.017, 21.918], [7.651, 7.663, 22.52], [4.088, 1.679, 17.683], [8.18, 10.377, 15.466], [8.975, 2.76, 12.804], [6.697, 4.887, 24.71], [3.064, 3.899, 18.05], [0.417, 7.586, 22.99], [5.545, 9.928, 23.676], [5.833, 10.065, 20.0], [6.468, 8.502, 21.061], [7.458, 2.752, 22.776], [6.201, 6.176, 21.941], [5.55, 5.768, 18.365], [3.595, 7.693, 21.352], [2.037, 2.548, 22.611], [4.675, 8.492, 19.17], [2.789, 0.62, 22.438], [6.11, 7.956, 23.846], [9.493, 2.113, 20.044], [7.083, 0.829, 16.715], [4.0, 2.717, 20.398], [6.43, 0.341, 22.059], [4.67, 4.172, 22.713], [2.052, 10.268, 18.442], [3.558, 6.617, 24.238], [2.996, 4.148, 21.676], [3.756, 5.375, 20.09], [1.662, 8.82, 16.781], [8.593, 9.343, 23.137], [9.937, 0.877, 22.581], [5.18, 2.912, 12.795], [8.949, 2.472, 24.815], [9.234, 9.826, 20.085], [1.885, 5.711, 22.203], [4.505, 1.363, 23.262], [2.021, 5.413, 18.838], [6.807, 0.451, 12.971], [8.227, 1.001, 23.696], [8.703, 1.328, 17.797], [10.226, 9.351, 21.898], [8.351, 4.128, 23.911], [5.335, 1.253, 15.246], [1.473, 3.736, 20.151], [6.411, 1.514, 20.025], [2.508, 7.744, 22.994], [1.503, 9.675, 22.742], [5.037, 3.814, 18.763], [2.748, 8.856, 19.776], [0.8, 10.306, 15.712], [4.75, 3.93, 15.699], [1.761, 5.586, 14.478], [2.281, 7.38, 18.321], [0.915, 1.951, 17.655], [0.88, 8.366, 20.406], [0.632, 8.123, 10.48], [9.82, 5.367, 17.705], [7.916, 7.528, 13.987], [0.945, 1.366, 13.432], [6.84, 5.447, 16.152], [6.286, 8.033, 16.66], [6.969, 6.622, 17.464], [9.58, 8.906, 14.496], [0.887, 7.531, 15.539], [5.34, 8.691, 14.139], [4.861, 8.115, 15.68], [8.31, 3.562, 10.484], [4.15, 2.33, 16.057], [6.161, 1.883, 13.737], [0.899, 5.085, 17.074], [10.232, 9.152, 17.807], [5.69, 9.594, 12.74]]}, "structure_after_r2SCAN": {"cell_angstrom": [10.5, 10.5, 30.0], "elements": "Si O O Si Si Si Si O O Si Si O Si O O O O O O Si O O Si O O O O Si O Si O Si O O O O O O Si O O O Si O Si O Si Si O Si O Si Si O O Si O O O O O O O Si O Si O O O O O O O O O O Hf O O O O O O Hf Hf O Hf Hf Hf Hf O Hf O O Hf Hf Hf O O O O O O Hf Hf O O O O O O O Hf O O Hf O O O O O Hf O Hf O O O O O O O Hf O Hf O Hf Hf O O O Hf O Hf Hf O O Pr O O O O Ge O O O O Ge Pr O O Ge O Ge Ge O O Ge", "tags": "11100111110010101000110110011010100010101011100001110010100110110111010111121121121111111211121121112122112111212211122121112212122112112111221111111111111111111111111", "positions_angstrom": [[0.812, 0.865, 11.964], [4.888, 4.794, 10.667], [1.297, 7.058, 12.9], [3.596, 3.694, 6.524], [5.059, 10.08, 8.344], [9.608, 3.156, 11.364], [5.687, 5.492, 15.294], [10.296, 10.027, 12.155], [10.53, 1.89, 10.984], [1.796, 7.332, 11.401], [6.963, 6.134, 8.112], [6.933, 4.547, 8.402], [10.019, 9.212, 10.723], [4.485, 0.013, 5.134], [7.613, 6.262, 11.746], [4.47, 0.942, 7.648], [3.308, 4.731, 13.012], [0.477, 1.61, 7.791], [4.698, 9.013, 7.196], [1.615, 8.083, 6.983], [6.218, 5.635, 13.783], [10.26, 5.829, 9.232], [4.222, 6.594, 6.477], [8.784, 5.126, 13.894], [0.133, 4.407, 11.36], [10.227, 4.294, 7.133], [6.672, 10.283, 8.511], [3.402, 9.851, 11.083], [4.32, 10.459, 12.273], [5.058, 1.201, 6.131], [10.104, 3.329, 15.207], [3.952, 9.093, 5.733], [9.957, 10.326, 9.574], [4.401, 7.62, 5.196], [2.312, 8.982, 5.774], [0.42, 6.954, 6.911], [3.106, 8.289, 11.393], [8.428, 6.353, 7.409], [4.478, 3.539, 9.633], [5.656, 6.439, 7.22], [6.616, 3.052, 17.652], [4.059, 3.789, 8.072], [4.194, 3.959, 11.954], [3.475, 2.934, 10.814], [7.263, 3.253, 9.302], [4.502, 2.638, 5.68], [7.608, 0.792, 7.612], [0.862, 3.185, 7.608], [8.03, 2.126, 8.483], [7.31, 7.571, 10.855], [10.644, 6.342, 19.375], [0.885, 4.974, 10.036], [9.959, 5.845, 7.65], [2.048, 3.235, 6.508], [8.628, 8.477, 10.812], [10.395, 0.1, 8.045], [6.86, 7.1, 9.392], [1.39, 3.783, 9.035], [3.802, 5.15, 5.876], [4.217, 9.888, 9.69], [2.059, 0.255, 11.121], [8.996, 0.065, 7.183], [2.791, 2.712, 15.299], [7.699, 6.23, 13.366], [0.916, 9.347, 7.784], [8.869, 3.559, 14.212], [5.826, 2.61, 9.663], [6.177, 8.561, 11.455], [6.688, 1.162, 6.296], [2.055, 5.965, 10.534], [2.917, 7.122, 7.392], [7.489, 2.846, 14.766], [4.016, 10.783, 20.771], [8.843, 4.576, 18.163], [1.519, 1.326, 20.482], [6.976, 0.631, 24.883], [8.03, 3.052, 19.124], [3.732, 9.306, 16.175], [8.906, 6.407, 23.242], [7.578, 7.471, 19.133], [4.471, 6.627, 15.501], [10.17, 4.367, 22.501], [9.093, 7.124, 17.216], [1.017, 1.927, 15.41], [9.563, 8.245, 19.186], [6.646, 4.225, 20.218], [2.668, 2.245, 18.926], [5.588, 7.168, 20.188], [0.407, 2.754, 21.561], [5.504, 6.207, 23.752], [9.33, 7.795, 21.168], [5.902, 2.67, 21.784], [6.762, 10.472, 18.177], [3.816, 9.799, 23.71], [10.49, 0.792, 18.751], [10.564, 6.343, 21.952], [7.843, 7.985, 22.536], [4.284, 1.96, 17.697], [8.378, 10.563, 15.483], [9.036, 2.783, 12.818], [6.888, 5.209, 24.726], [3.249, 4.183, 18.069], [0.608, 7.908, 23.006], [5.736, 10.25, 23.692], [6.037, 10.373, 20.016], [6.684, 8.813, 21.061], [7.65, 3.074, 22.793], [6.391, 6.494, 21.959], [5.718, 6.05, 18.355], [3.802, 8.018, 21.386], [2.228, 2.87, 22.627], [4.876, 8.791, 19.19], [2.98, 0.942, 22.455], [6.302, 8.278, 23.862], [9.697, 2.419, 20.044], [7.312, 1.066, 16.698], [4.186, 3.033, 20.414], [6.622, 0.663, 22.075], [4.862, 4.494, 22.729], [2.281, 10.553, 18.459], [3.75, 6.939, 24.254], [3.188, 4.468, 21.699], [3.936, 5.694, 20.104], [1.865, 9.079, 16.809], [8.785, 9.665, 23.154], [10.129, 1.199, 22.598], [5.343, 3.062, 12.775], [9.141, 2.794, 24.832], [9.424, 10.137, 20.108], [2.077, 6.033, 22.22], [4.696, 1.685, 23.279], [2.22, 5.691, 18.864], [6.888, 0.581, 12.931], [8.418, 1.323, 23.713], [8.914, 1.607, 17.788], [10.418, 9.677, 21.924], [8.542, 4.45, 23.927], [5.464, 1.426, 15.251], [1.652, 4.068, 20.18], [6.605, 1.829, 20.041], [2.7, 8.066, 23.01], [1.695, 9.997, 22.758], [5.239, 4.095, 18.751], [2.952, 9.149, 19.796], [0.954, 10.529, 15.75], [4.93, 4.156, 15.761], [2.088, 5.826, 14.611], [2.485, 7.673, 18.353], [1.135, 2.21, 17.645], [1.073, 8.68, 20.431], [0.694, 8.153, 10.527], [10.017, 5.695, 17.723], [8.162, 7.643, 13.909], [1.058, 1.446, 13.43], [7.031, 5.697, 16.168], [6.468, 8.29, 16.681], [7.159, 6.878, 17.48], [9.786, 9.048, 14.525], [1.098, 7.78, 15.584], [5.573, 8.76, 14.116], [5.05, 8.34, 15.694], [8.308, 3.538, 10.495], [4.324, 2.549, 16.052], [6.293, 2.016, 13.727], [1.083, 5.357, 17.073], [10.459, 9.429, 17.86], [5.814, 9.688, 12.708]]}, "notes_on_the_results": {"known_limit": "Where our DFT code holds a lanthanide's 4f shell in the core, it uses pslibrary's PAW files with an added f projector. That projector was set by agreement with VASP, so a repeat in VASP isn't wholly independent. "}, "run_times": ["melt and quench of 2 cells with the learned potential PET-MAD, 64 runs (167 atoms): 2,354 to 7,652 s each on 4 vCPUs (AMD EPYC, Intel Xeon).", "r²SCAN relaxation in our DFT code, 128 runs (167 atoms): 115 to 1,089 s each on 16 vCPUs (AMD EPYC, Intel Xeon).", "HSE06 single point in our DFT code, 4 runs (167 atoms): 449 to 905 s each on 16 vCPUs (AMD EPYC, Intel Xeon)."]}